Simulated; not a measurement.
{"formula": "Ca6Au5Bi", "space_group": "Cmmm", "property": "Bader charges", "method": {"name": "r²SCAN, with Bader's analysis of the density", "program": "our DFT code", "known_error": "In our tests on over 100 crystals, our DFT code's and VASP's mean charges of an element differed by 0.01 e in the median, and by about 0.3 e at most, in perchlorates, where our DFT code's match a calculation with all the electrons."}, "notes": ["Sites are numbered by element in the order of the structure's list, and are given only where an element's atoms differ by 0.05 e or more.", "A Bader charge is not an oxidation state: in a salt it's usually smaller, and in an alloy it also counts how the atoms share the space.", "Our own script averages the atoms' charges, and gives any maximum of the density on a bond between two like atoms of a non-metal or metalloid to those atoms.", "Electrons between the atoms, as in an electride, count as an atom's unless the density has a maximum there.", "The values leave out spin–orbit coupling."], "values": {"mean_charges_e": {"Ca": 1.39, "Au": -1.38, "Bi": -1.46}, "charges_of_unlike_sites_e": {"Au1": -1.37, "Au2": -1.49, "Au3": -1.27}, "mean_basin_volumes_Å3": {"Ca": 14.1, "Au": 34.1, "Bi": 41.1}}, "structure": {"cell": {"a": 5.134, "b": 15.578, "c": 7.406}, "sites": [["Ca", "4k", 0, 0, 0.2371], ["Ca", "8n", 0, 0.3298, 0.2427], ["Au", "2b", 0.5, 0, 0], ["Au", "4i", 0, 0.1657, 0], ["Au", "4j", 0, 0.1717, 0.5], ["Bi", "2c", 0.5, 0, 0.5]], "relaxed_in": "r²SCAN", "starting_structure": "a calculated one from the Alexandria database"}, "ground_state": {"method": "r²SCAN", "program": "our DFT code", "energy_above_hull_meV_per_atom": 52, "magnetic_order": "none"}, "run_times": {"this_property": ["Our DFT code, r²SCAN single point with Bader charges (12 atoms, 320 k-points): 17 s on 16 vCPUs (Intel Xeon)."]}}